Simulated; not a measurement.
{"formula": "OsF6", "space_group": "Pnma", "property": "band gap", "method": {"name": "HSE06, without phonons or spin–orbit coupling", "program": "dft", "known_error": "In our one test on a magnet of a 4d or 5d metal HSE06's gap was about 2 eV wider than the measured one, and in 44 magnetic insulators of 3d metals it missed by 0.7 eV on average."}, "notes": ["Whether the gap is direct is judged in the zone of the magnetic cell, which is twice as large as the crystal's primitive cell and folds its bands.", "Spin–orbit coupling, which is left out, may change this gap.", "The remaining notes are on the crystal's structure and ground state.", "The magnetic orders were compared without spin–orbit coupling, which is strong on Os, and can change which is lowest.", "r²SCAN+rVV10 can choose the wrong magnetic order, or give one to a crystal that really has none."], "caution": "The crystal's structure or ground state is in some doubt; see the notes after the results.", "structure": {"cell": {"a": 9.132, "b": 8.38, "c": 4.82}, "sites": [["Os", "4c", 0.1275, 0.25, 0.0869], ["F", "4c", 0.0079, 0.25, 0.7777], ["F", "4c", 0.247, 0.25, 0.3967], ["F", "8d", 0.0117, 0.0947, 0.242], ["F", "8d", 0.2437, 0.0948, 0.9334]], "relaxed_in": "r²SCAN+rVV10", "starting_structure": "a measured one from the Crystallography Open Database"}, "values": {"band_gap_eV": 1.66, "gap_type": "direct", "least_direct_gap_eV": 1.66, "band_gap_with_spin_orbit_eV": null}, "ground_state": {"method": "r²SCAN+rVV10", "program": "dft", "energy_above_hull_meV_per_atom": 0, "band_gap_eV": 0.2, "band_gap_with_spin_orbit_eV": 0.25, "magnetic_order": "antiferromagnetic"}, "notes_on_the_results": {"notes": ["HSE06 with spin–orbit coupling isn't set up here for magnets. The change that the coupling makes in r²SCAN+rVV10 would leave a gap of 1.71 eV, but what it does to this partly filled shell there needn't hold in HSE06.", "The remaining notes are on the crystal's structure and ground state.", "Its volume ends 7% smaller than in the measured structure from which it began. The calculation leaves out thermal and zero-point expansion.", "In its magnetic order, a distortion shifts atoms by up to 0.03 Å, which is averaged out in the structure that is given.", "The ground state's band edges weren't searched for again with spin–orbit coupling, so its gap with that may be too wide."]}, "run_times": {"this_property": ["HSE06 single point with band energies (56 atoms, 8 k-points, bands at 6 k-points, spin-polarised): 1.8 min on 32 vCPUs (Intel Xeon)."]}}